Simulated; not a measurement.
{"formula": "Mn2TaAl", "space_group": "P4/mmm", "property": "magnetocrystalline anisotropy and orbital moments", "method": {"name": "r²SCAN with spin–orbit coupling, in the projected form, by second variation, summed by tetrahedra, without the spins' canting", "program": "dft", "known_error": "On 20 ferromagnetic metals in our tests, given their measured structures and orders, it had the measured easy direction for 16 and the anisotropy constant within a factor of two for 10, but another order can reverse its sign. r²SCAN has no unique form for spins that can tilt. On 60 random magnets with small cells, in the DFT code but with smearing, older PAW data and coarser k-meshes, the spin–orbit part in its multicollinear form, which we trust less, differed from the projected form's by a median of 21%, and had the other sign for 6."}, "notes": ["The anisotropy field is 2K/M, the magnetic hardness is √(K/μ₀M²), and the bound on the energy product is for a coercivity as large as that field.", "With so heavy an element, second variation can be a third off a self-consistent result.", "The anisotropy is for 0 K, and includes the dipolar energy. We haven't tested the orbital moments against measurements.", "The remaining notes are on the crystal's structure and ground state.", "The magnetic orders were compared without spin–orbit coupling, which is strong on Ta, and can change which is lowest.", "r²SCAN can give a metal moments that are too large, or that the real one lacks, and can choose the wrong order."], "caution": "The crystal's structure or ground state is in some doubt; see the notes after the results.", "structure": {"cell": {"a": 4.279, "c": 3.165}, "sites": [["Mn", "2e", 0, 0.5, 0.5], ["Ta", "1a", 0, 0, 0], ["Al", "1c", 0.5, 0.5, 0]], "relaxed_in": "r²SCAN", "starting_structure": "a calculated one from the Open Quantum Materials Database"}, "values": {"anisotropy_constant_MJ_per_m3": 9.16, "anisotropy_energy_meV_per_magnetic_atom": 1.7, "easy_axis": "c", "direction_is_clear_of_the_k_point_error": true, "anisotropy_field_T": 28, "magnetic_hardness_parameter": 4.07, "bound_on_the_energy_product_kJ_per_m3": 138, "spin_magnetisation_T": 0.83, "orbital_moments_μB": {"spins along c": {"Mn": 0.009, "Ta": -0.034}, "spins along a": {"Mn": 0.014, "Ta": -0.052}}}, "ground_state": {"method": "r²SCAN", "program": "dft", "energy_above_hull_meV_per_atom": 60, "magnetic_order": "ferrimagnetic"}, "notes_on_the_results": {"notes": ["Spin–orbit coupling is added to the collinear state by second variation. In r²SCAN the spin moments within atomic spheres are Mn 2.81, Ta −0.82, Al −0.11 μB. The magnetic atoms are taken to be those of Mn.", "The easy axis is c. Spins at right angles to it, along a, cost 1.66 meV per magnetic atom more, so K = 9.16 MJ/m³, to within about 0.14 from the k-points and how they are summed.", "In meV per magnetic atom, the energy along a less that along c is made of +1.66 from spin–orbit coupling in second variation with smearing, +0.00 from removing the smearing and +0.00 from the dipolar fields between the atoms (without a sample's shape). Half the change in each element's spin–orbit energy is Mn −0.13, Ta +1.80, Al −0.01. That splits what two elements cause together equally between them, and would add up to the first part if second order were exact.", "Orbital moments are means over a site's atoms, projected on orthogonalised (Löwdin) atomic orbitals, in second variation, and positive where parallel to the atom's spin.", "The dipolar part is summed over the spin density of the run without spin–orbit coupling. It leaves out each atom's field on itself, taking an atom to be all the points that lie nearest to it.", "In its projected form, r²SCAN sees the spin density only along the direction that is being tested, so a tilt of the spins away from that direction has no exchange field. Symmetry lets the spins cant when they lie along some of these directions. The projected form leaves out the energy of that canting, which can exceed the whole anisotropy, and reverse its sign.", "The finest k-mesh has 5,488 points. The directions' energies are summed on it by tetrahedra, which have no smearing but converge more slowly with the k-mesh. The density, the spin and orbital moments and the elements' shares have a Gaussian smearing of 0.1 eV. The PAW data and the cutoff, of 528 eV, are the defaults of the DFT code.", "The remaining notes are on the crystal's structure and ground state.", "Another structure of this formula, one from the Materials Project in space group Fm-3m, lies 35 meV per atom below the crystal."]}, "run_times": {"this_property": ["r²SCAN single point (4 atoms, 686 k-points, spin-polarised): 8 s on 4 vCPUs (Intel Xeon).", "NumPy and SciPy, dipolar sum over the spin density: 1 s on 4 vCPUs (Intel Xeon).", "r²SCAN single point with force-theorem magnetic anisotropy, continued from the converged state (4 atoms, 686 k-points, 5,488-point k-mesh for the non-self-consistent bands, spin-polarised): 61 s on 4 vCPUs (Intel Xeon).", "Together these used 4.7 vCPU-minutes."]}}